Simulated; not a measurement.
{"formula": "Sr4In3Al", "space_group": "Pmm2", "property": "relaxed structure and formation energy", "method": {"name": "r²SCAN", "program": "dft", "known_error": "On alloys and other crystals with few anions or none in our tests, it missed measured formation enthalpies by 0.05 eV per atom and volumes by 1.5% on average. Its competing phases and elements may have used any of our builds. Put on one zero, their energies agreed within 0.13 meV per atom in nine of ten, but about one magnetic run in fifty ended in another state."}, "notes": ["A learned potential took the relaxation's first steps, and DFT finished it. No distortion of lower symmetry was looked for, except any that an order of spins or orbitals brings, so the crystal may be unstable against one.", "The hull is built from a list of measured and predicted phases of these elements, in the same method. Most of those were relaxed by a learned potential and then loosely by DFT, which in a few left the potential's cell as it was.", "The states at the Fermi level are averaged over about 0.1 eV.", "A label such as Sr1 counts that element's sites, in the structure's order.", "The formation energy is relative to fcc Sr (ferromagnetic in r²SCAN, unlike the real metal; the moments lower that metal by about 8 meV per Sr atom), tetragonal In and fcc Al.", "Our list of phases has no other structure of this formula, so none was compared."], "structure": {"cell": {"a": 4.487, "b": 4.88, "c": 12.73}, "sites": [["Sr", "1a", 0, 0, 0], ["Sr", "1b", 0, 0.5, 0.289], ["Sr", "1c", 0.5, 0, 0.4984], ["Sr", "1d", 0.5, 0.5, 0.7935], ["In", "1a", 0, 0, 0.7163], ["In", "1b", 0, 0.5, 0.5745], ["In", "1c", 0.5, 0, 0.2098], ["Al", "1d", 0.5, 0.5, 0.0798]], "relaxed_in": "r²SCAN", "before_relaxation": {"source": "a calculated one from the Alexandria database", "space_group": "Pmm2", "cell": {"a": 4.467, "b": 4.915, "c": 12.767}, "sites": [["Sr", "1a", 0, 0, 0], ["Sr", "1b", 0, 0.5, 0.2896], ["Sr", "1c", 0.5, 0, 0.4971], ["Sr", "1d", 0.5, 0.5, 0.7967], ["In", "1a", 0, 0, 0.7175], ["In", "1b", 0, 0.5, 0.5745], ["In", "1c", 0.5, 0, 0.2105], ["Al", "1d", 0.5, 0.5, 0.0796]]}}, "values": {"formation_energy_eV_per_atom": -0.464, "energy_above_hull_meV_per_atom": 29, "cohesive_energy_eV_per_atom": 2.71, "band_gap_eV": 0.0, "states_at_fermi_level_per_eV_per_atom": 0.52, "unenhanced_sommerfeld_coefficient_mJ_per_K2_per_mol_of_atoms": 1.22, "density_g_per_cm3": 4.3, "volume_Å3_per_atom": 34.84, "magnetic_order": "none", "dimensions_of_bonding": 3, "is_polar": true, "nearest_neighbours_Å": {"In–Al": 2.95, "In–In": 3.03, "Sr–In": 3.45, "Sr–Al": 3.47}, "neighbours": {"Sr1": "4 Al at 3.47 Å, 3 In (2 at 3.49 and 1 at 3.61 Å) and 4 Sr at 4.23 Å", "Sr2": "5 In (4 at 3.46 and 1 at 3.63 Å), 2 Al at 3.48 Å and 4 Sr at 4.25 Å", "Sr3": "7 In (4 at 3.45, 2 at 3.57 and 1 at 3.67 Å) and 4 Sr at 4.25 Å", "Sr4": "6 In (4 at 3.46 and 2 at 3.58 Å), 1 Al at 3.64 Å and 4 Sr at 4.23 Å", "In1 and In2": "2 In at 3.03 Å (107° apart) and 7 Sr at 3.45 to 3.63 Å", "In3": "2 Al at 2.95 Å (112° apart) and 7 Sr (4 at 3.46, 2 at 3.49 and 1 at 3.67 Å)", "Al": "2 In at 2.95 Å (112° apart) and 7 Sr (4 at 3.47, 2 at 3.48 and 1 at 3.64 Å)"}, "lowest_mixture_of_other_formulas": [{"formula": "SrIn", "space_group": "Fdd2", "share_of_atoms": 0.6, "formation_energy_eV_per_atom": -0.564, "structure_is_from": "the Materials Project"}, {"formula": "Sr5InAl5", "space_group": "P-6m2", "share_of_atoms": 0.275, "formation_energy_eV_per_atom": -0.343, "structure_is_from": "OQMD"}, {"formula": "Sr3In2", "space_group": "C2/c", "share_of_atoms": 0.125, "formation_energy_eV_per_atom": -0.484, "structure_is_by_analogy": true}], "energy_above_that_mixture_meV_per_atom": 29}, "notes_on_the_results": {"notes": ["No moments survive from a start with parallel spins."]}, "run_times": {"relaxation_and_ground_state": ["The learned potential PET-MAD, first guess at the structure, which DFT may not use (8 atoms): 18 s on 4 vCPUs (AMD EPYC).", "r²SCAN single point, 4 runs (8 atoms): from 16 s (120 k-points, light settings) to 84 s (324 k-points) on 4 vCPUs (Intel Xeon), summing to 3.1 min.", "r²SCAN relaxation (8 atoms, 128 k-points, 8 steps): 47 s on 16 vCPUs (Intel Xeon).", "r²SCAN single point with band energies (8 atoms, 168 k-points, bands at 177 k-points): 19 s on 16 vCPUs (Intel Xeon).", "Together these used 31 vCPU-minutes."]}}